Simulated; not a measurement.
{"formula": "C12H13ClN2O3", "space_group": "P2_1", "property": "effective masses", "method": {"name": "r²SCAN+rVV10 without spin–orbit coupling or phonons, as the bare bands' conductivity masses, averaged over each edge's carriers at 300 K", "program": "The DFT code and BoltzTraP2 26.3.1"}, "notes": ["A carrier's mass is the harmonic mean over directions.", "The distance to the next band is the least at one k-point, among the states within 0.1 eV of the edge.", "A density-of-states mass gives the effective density of states at 300 K, and can lie under the conductivity mass where a band isn't parabolic.", "Values are capped at 50 mₑ. A heavier mass is only rough, and the interpolation's noise can make it far too light.", "Coordinates of k are in the reciprocal axes of the conventional cell.", "The remaining notes are on the crystal's structure and ground state.", "In a crystal of molecules, the gap in r²SCAN+rVV10 was typically 35 to 45% narrower than by G₀W₀ in our tests."], "values": {"electron_mass_mₑ": 17, "electron_masses_by_direction_mₑ": {"along b": 6.4, "at 19° from [101]": "over 50", "at 18° from [10−1]": "over 50"}, "electron_density_of_states_mass_mₑ": 14, "effective_density_of_conduction_states_at_300_K_per_cm3": 1.3e+21, "conduction_bottom_at": "zone-boundary point k = (0.5, 0, −0.5)", "distance_to_the_next_conduction_band_eV": 0.0, "hole_mass_mₑ": 13, "hole_masses_by_direction_mₑ": {"at 6° from the normal to the ab plane": 5.7, "at 6° from a": 20, "along b": "over 50"}, "hole_density_of_states_mass_mₑ": 10, "effective_density_of_valence_states_at_300_K_per_cm3": 8.2e+20, "valence_top_at": "zone-boundary point k = (0.5, 0, −0.5)", "distance_to_the_next_valence_band_eV": 0.0}, "structure": {"cell": {"a": 7.399, "b": 10.75, "c": 7.53, "beta": 90.91}, "sites": [["C", "2a", 0.0273, 0, 0.3324], ["C", "2a", 0.0316, 0.8734, 0.3715], ["C", "2a", 0.1099, 0.2975, 0.6848], ["C", "2a", 0.1195, 0.5498, 0.76], ["C", "2a", 0.123, 0.9259, 0.885], ["C", "2a", 0.16, 0.4305, 0.2568], ["C", "2a", 0.2574, 0.3482, 0.7763], ["C", "2a", 0.2656, 0.4752, 0.8132], ["C", "2a", 0.2708, 0.0154, 0.938], ["C", "2a", 0.3123, 0.483, 0.3462], ["C", "2a", 0.4223, 0.9473, 0.0375], ["C", "2a", 0.4264, 0.535, 0.9043], ["H", "2a", 0.0673, 0.8773, 0.9994], ["H", "2a", 0.1055, 0.1986, 0.657], ["H", "2a", 0.1386, 0.0597, 0.3736], ["H", "2a", 0.1211, 0.6485, 0.7905], ["H", "2a", 0.1445, 0.8346, 0.4455], ["H", "2a", 0.1703, 0.8577, 0.7882], ["H", "2a", 0.2148, 0.0889, 0.0215], ["H", "2a", 0.3233, 0.06, 0.8187], ["H", "2a", 0.3674, 0.2877, 0.8178], ["H", "2a", 0.3668, 0.9013, 0.1546], ["H", "2a", 0.3793, 0.5886, 1.0187], ["H", "2a", 0.4759, 0.8729, 0.9535], ["H", "2a", 0.4825, 0.6045, 0.8139], ["O", "2a", 0.0223, 0.497, 0.1994], ["O", "2a", 0.3388, 0.2784, 0.3211], ["O", "2a", 0.4296, 0.8829, 0.5388], ["N", "2a", 0.1758, 0.3097, 0.2407], ["N", "2a", 0.423, 0.3903, 0.3866], ["Cl", "2a", 0.3624, 0.6308, 0.3976]], "relaxed_in": "r²SCAN+rVV10", "starting_structure": "a measured one from the Crystallography Open Database"}, "ground_state": {"method": "r²SCAN+rVV10", "program": "dft", "energy_above_hull_meV_per_atom": 403, "magnetic_order": "none"}, "notes_on_the_results": {"notes": ["Electrons, whose edge lies at the zone-boundary point k = (0.5, 0, −0.5): 6.40 mₑ along b, 50 at 19° from [101] and 180 at 18° from [10−1], with a harmonic mean of 16.5. Their density-of-states mass, with all bands and valleys, is 13.6 mₑ. At the edge's own wavevector, the next band lies 0.11 eV higher. Among the states within 0.1 eV of the edge, that vertical distance falls to zero.", "Holes, whose edge lies at the zone-boundary point k = (0.5, 0, −0.5): 5.67 mₑ at 6° from the normal to the ab plane, 19.8 at 6° from a and 180 along b, with a harmonic mean of 12.9. Their density-of-states mass, with all bands and valleys, is 10.2 mₑ. At the edge's own wavevector, the next band lies 0.02 eV lower. Among the states within 0.1 eV of the edge, that vertical distance falls to zero."], "on_the_method": {"known_error": "We have no test on crystals of molecules or on bands as narrow as its electrons' and holes', whose masses depend strongly on the functional, and whose real carriers often hop as small polarons."}}, "run_times": {"this_property": ["r²SCAN+rVV10 single point with band energies, 6 runs (62 atoms, 3×3×3 k-mesh): from 23 s (bands at 1 k-point) to 3.1 min (bands at 320 k-points) on 16 vCPUs (Intel Xeon), summing to 8.8 min.", "BoltzTraP2, band interpolation and Boltzmann transport (62 atoms, 8 bands, 317 irreducible k-points): 3 s on 4 vCPUs (Intel Xeon).", "Together these used 2.4 vCPU-hours."]}}